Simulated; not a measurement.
{"formula": "Ra(H2PO2)2", "space_group": "Ccce", "property": "electric field gradients and quadrupole couplings", "method": {"name": "r²SCAN+rVV10", "program": "dft", "known_error": "In our tests on 74 crystals, 83 quadrupole couplings of various elements lay typically 10% from the measured ones, and within 25% four times in five, though small ones can be far off."}, "notes": ["The gradients are for atoms at rest. Vzz is the tensor's principal value of largest size. A coupling is the size of eQVzz/h, for the isotope's tabulated quadrupole moment Q (Stone, IAEA, INDC(NDS)-0833, 2021).", "We haven't compared a gradient at Ra with measurement, so the known error doesn't cover it.", "Our tests had no ²H. Where water or a CH₃, NH₃ or NH₄ group turns, a measured coupling is an average, and can be far smaller.", "The values leave out spin–orbit coupling.", "The remaining notes are on the crystal's structure and ground state.", "Nearly all the compounds of Ra from which the hull is built are copies of like elements' compounds, so a missing competing phase is likelier than usual.", "The gap in r²SCAN+rVV10 is typically 20 to 30% too narrow, by our tests."], "structure": {"origin_choice": 2, "cell": {"a": 6.426, "b": 14.903, "c": 6.264}, "sites": [["Ra", "4a", 0, 0.25, 0.25], ["H", "16i", 0.1171, 0.0388, 0.6213], ["P", "8f", 0, 0.5978, 0.25], ["O", "16i", 0.147, 0.1503, 0.8919]], "relaxed_in": "r²SCAN+rVV10", "starting_structure": "a guess, made by putting other elements into another crystal's structure, with its cell estimated from like compounds, by learned potentials and a fit to DFT's volumes"}, "values": {"sites": {"Ra": {"Vzz_1e21_V_per_m2": 16.5, "asymmetry": 0.17}, "H": {"Vzz_1e21_V_per_m2": 1.65, "asymmetry": 0.02, "isotope": "2H", "quadrupole_coupling_size_MHz": 0.114, "highest_NQR_line_MHz": 0.086}, "P": {"Vzz_1e21_V_per_m2": -0.64, "asymmetry": 0.56}, "O": {"Vzz_1e21_V_per_m2": 7.71, "asymmetry": 0.09, "Vzz_axis": "towards a neighbouring P", "isotope": "17O", "quadrupole_coupling_size_MHz": 4.77, "highest_NQR_line_MHz": 1.43}}}, "ground_state": {"method": "r²SCAN+rVV10", "program": "dft", "energy_above_hull_meV_per_atom": 59, "magnetic_order": "none"}, "notes_on_the_results": {"notes": ["Among the atoms of O, Vzz lies along 4 different directions.", "By Löwdin's projections, O's p orbital along the axis of Vzz holds 1.54 electrons, and the two across it 1.76 each on average. These counts move charge from anions to cations, so they compare only between sites with like neighbours, and to about 0.03 electron. In our tests such counts followed large changes of a gradient, but not always those of about 10%."]}, "run_times": {"this_property": ["r²SCAN+rVV10 single point with electric field gradients (22 atoms, 144 k-points): 15 s on 16 vCPUs (Intel Xeon).", "r²SCAN+rVV10 single point (22 atoms, 144 k-points): 24 s on 16 vCPUs (Intel Xeon).", "Together these used 10 vCPU-minutes."]}}